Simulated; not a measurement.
{"formula": "Ag3CrF7", "space_group": "Cm", "property": "magnetic moments under pressure", "method": {"name": "r²SCAN+U (U = 1 eV on Cr), from cells of slightly less and more volume with the shape and atoms relaxed, at 0 K", "program": "dft", "known_error": "In our tests of r²SCAN on three strongly magnetic metals, the net moment's fall with pressure was within 12% of the measured one in two of them, but three times too small in YFe₂, and in 29 crystals whose d ln m/d ln V was 1 or more, another meta-GGA found no magnetic order in half, and typically differed by a factor of two in the rest."}, "notes": ["The remaining notes are on the crystal's structure and ground state.", "r²SCAN+U can choose the wrong magnetic order, or give one to a crystal that really has none."], "caution": "The crystal's structure or ground state is in some doubt; see the notes after the results.", "values": {"log_moment_slope_with_log_volume": 0.07, "hydrostatic_bulk_modulus_GPa": 57.8}, "structure": {"cell": {"a": 7.999, "b": 7.411, "c": 5.927, "beta": 122.21}, "sites": [["Ag", "2a", 0, 0, 0], ["Ag", "4b", 0.0055, 0.2529, 0.5635], ["Cr", "2a", 0.5021, 0, 0.0587], ["F", "2a", 0.3536, 0, 0.2243], ["F", "2a", 0.6246, 0, 0.851], ["F", "2a", 0.993, 0, 0.3921], ["F", "4b", 0.1607, 0.3139, 0.2939], ["F", "4b", 0.343, 0.1926, 0.8268]], "relaxed_in": "r²SCAN+U (U = 1 eV on Cr)", "starting_structure": "a calculated one from the Alexandria database"}, "ground_state": {"method": "r²SCAN+U", "program": "dft", "energy_above_hull_meV_per_atom": 29, "magnetic_order": "ferrimagnetic"}, "notes_on_the_results": {"notes": ["With 2% less and more volume (steps of 0.02 in ln V), and the shape and atoms relaxed, in the same magnetic order, the pressure changes by +1.23 and −1.08 GPa, which is a bulk modulus of 57.8 GPa. Each 1% of volume changes a by 0.44%, b by 0.10% and c by 0.65%, and the angles too.", "The integral of the spin density's size, which is 0.36 μB per atom, changes by −0.17% when squeezed and by +0.11% when stretched, so d ln m/d ln V is 0.07. The net moment doesn't change.", "The remaining notes are on the crystal's structure and ground state.", "Another structure of this formula, one built by analogy with a form of Ag₂NiCrF₇, in space group Cmmm, lies 29 meV per atom below the crystal.", "The ground state's Fermi level lies about 0.2 eV below a gap of about 1.9 eV, with 1 hole between them for every 11 atoms.", "The crystal comes out as a metal with its U, which suits insulators: a U favours moments, and an order of charges or orbitals that would open a gap can be missed."]}, "run_times": {"this_property": ["r²SCAN+U relaxation in a fixed cell, 9 runs (11 atoms, 567 k-points, spin-polarised): from 54 s (2 steps) to 2.1 min (5 steps) on 16 vCPUs (AMD EPYC), summing to 14 min."]}}